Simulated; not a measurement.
{"material": "amorphous SiO₂/largely crystalline HfO₂ with an oxide layer of 75% Sn and 25% Ge", "family": "dipole layers between amorphous silica and largely crystalline hafnia", "design": {"dopant": "Sn", "codopant": "Ge", "share": 25}, "added_cations_1e14_per_cm2": {"Ge": 1.81, "Sn": 5.44}, "method": "Learned potentials made this structure. NEP89 quenched the two films, and PET-MAD relaxed them, and then, with every mass set to 25 u, melted the middle of the stack at 5000 K, held it at 3200 K for 4.5 ps, cooled it to 1400 K in 9 ps and then to 100 K, and relaxed it. r²SCAN at 500 eV (PAW, Γ point, dipole correction) then relaxed it for up to 12 steps, towards 0.12 eV/Å. Atoms tagged 0 stayed where the potentials put them, and those tagged 2 moved as one body. The undoped stacks' and crystalline oxides' values were calculated beforehand in the DFT code, with the same PAW files. A threshold shift is the vacuum step of a blank, which is the same stack with a layer of HfO₂, less this stack's.", "check_against_measurements": "This method missed its check: for six elements, differences between mean shifts were 0.32 V off, where 0.25 was allowed and predicting no change gives 0.44. That supports a large change's direction, and not its size. The other quantities are unchecked. No measured shift was compared for Ge. No measured shift was compared for Sn.", "limits": "There is no silicon channel, gate metal or fixed charge, and the layer was put at the interface by hand. The potentials have no explicit long-range electrostatics. PET-MAD's energies favour large dipoles more than r²SCAN's do, so it probably exaggerates differences between layers. The slab's free faces can set its gap. The melt's height is fixed by an assumed volume for each oxide, which the added thickness mostly repeats.", "note": "This is one small glass. Its step scatters from glass to glass by 0.6 to 1.2 V, depending on the layer, so only the mean of many is a prediction. A state's shares are as the DFT code divides it among the atoms, and another division would give other shares.", "zero_of_the_shifts": "The blank only adds HfO₂ to HfO₂, which should shift nothing, yet its vacuum step lies 0.26 ± 0.05 V from that of the stack with no layer, for an unknown cause. So the zero of these shifts is unsure by about that much, and those from the blank were mostly more negative than the measured ones.", "threshold_shift_of_all_cells_V": {"mean": 0.03, "standard_error": 0.074, "cells": 123, "mean_from_the_stack_with_no_layer": 0.295}, "r2SCAN": {"vacuum_step_hafnia_less_silica_eV": -0.95, "slab_gap_eV": 2.837, "highest_filled_state_shares": {"Si": 0.0, "O": 0.97, "Hf": 0.01, "Sn": 0.02, "Ge": 0.0}, "lowest_empty_state_shares": {"Si": 0.03, "O": 0.58, "Hf": 0.03, "Sn": 0.35, "Ge": 0.0}, "threshold_shift_V": -0.59, "largest_force_left_eV_per_angstrom": 0.039, "dopants": {"Ge": {"effective_coordination_number": 3.95, "oxygen_bond_angstrom": 1.743, "share_of_its_oxygens_on_Si": 0.38, "share_of_its_oxygens_on_Hf": 0.5}, "Sn": {"effective_coordination_number": 4.84, "oxygen_bond_angstrom": 2.012, "share_of_its_oxygens_on_Si": 0.31, "share_of_its_oxygens_on_Hf": 0.73}}, "Si_O_Si_bridges": 41, "oxygens_on_one_Si": 14, "O_O_bonds": 0}, "structure_from_the_learned_potentials": {"cell_angstrom": [10.5, 10.5, 30.0], "elements": "Si O Si O O O O Si Si Si O Si Si O O O O O Si O O O Si Si O O Si O O Si Si O Si O O O O O Si O O Si O O O O O Si Si O O O O Si Si O O O O O O Si Si O O O O Si O Si O O O Hf Hf O Hf Hf O Hf Hf O O O O O O O O O Hf Hf Hf O O O O O O O Hf Hf Hf Hf O O O O Hf O O O Hf O O Hf O O O O O Hf O O O O O Hf O O O O Hf O Hf Hf Hf Hf O O O O O Hf O Sn O Sn O O O Ge O O Sn O O O O O O Ge Sn O O O Sn Sn", "tags": "111110010000110110011101010101100001001110000101001011000001110010111011222111211211211111222111121211121212111112122212112122121112111112111221111111111111111111111111", "positions_angstrom": [[7.677, 6.083, 10.125], [10.358, 0.78, 12.51], [1.636, 8.033, 12.364], [7.799, 3.341, 12.512], [7.343, 0.223, 10.204], [4.228, 0.771, 6.257], [3.615, 0.023, 8.612], [10.39, 6.624, 10.385], [8.544, 1.323, 6.373], [1.654, 8.799, 6.878], [7.317, 7.693, 6.355], [6.32, 3.353, 6.41], [4.433, 8.196, 11.511], [1.385, 3.723, 9.294], [10.498, 6.438, 8.799], [8.418, 4.648, 10.141], [8.854, 7.092, 10.622], [3.289, 8.769, 6.708], [4.272, 9.977, 7.227], [6.59, 6.116, 11.349], [5.095, 3.098, 12.641], [9.249, 2.464, 15.788], [1.027, 1.058, 6.089], [5.596, 3.084, 9.373], [3.034, 5.487, 8.274], [4.304, 2.277, 9.928], [7.544, 6.204, 6.997], [0.508, 8.797, 13.232], [8.376, 9.32, 8.238], [8.239, 3.259, 10.927], [1.553, 4.282, 10.815], [3.107, 3.1, 7.384], [0.102, 6.146, 7.219], [7.594, 2.522, 5.825], [7.888, 10.376, 5.958], [1.747, 3.059, 11.852], [9.104, 5.886, 6.69], [1.35, 9.315, 8.419], [6.523, 2.468, 13.122], [9.88, 10.493, 10.008], [0.311, 5.243, 11.163], [2.081, 4.222, 7.919], [1.308, 1.248, 7.694], [0.946, 4.78, 6.911], [2.177, 1.953, 5.31], [2.162, 6.807, 13.276], [8.712, 1.345, 8.018], [6.96, 10.169, 11.678], [7.343, 9.203, 6.958], [6.665, 4.953, 6.417], [6.863, 2.703, 10.291], [1.139, 9.95, 5.83], [6.62, 0.929, 12.638], [3.924, 5.658, 9.666], [8.544, 0.18, 9.142], [5.803, 9.532, 7.349], [6.145, 2.661, 7.888], [0.892, 7.412, 6.569], [7.179, 6.339, 8.576], [6.815, 4.594, 16.626], [3.004, 5.044, 10.862], [0.074, 1.114, 10.948], [2.012, 0.276, 8.806], [4.918, 3.121, 5.573], [0.926, 7.692, 10.945], [10.025, 1.533, 5.729], [1.634, 0.923, 10.298], [1.114, 6.9, 17.078], [5.22, 4.681, 9.449], [3.613, 2.255, 6.083], [4.328, 7.157, 10.215], [8.192, 9.382, 12.408], [2.042, 9.601, 22.841], [9.048, 7.93, 23.971], [0.309, 5.493, 22.362], [8.903, 9.57, 18.914], [9.026, 2.566, 21.732], [9.15, 9.193, 16.844], [9.057, 4.504, 22.868], [3.743, 6.007, 18.117], [5.65, 7.78, 20.249], [7.298, 6.685, 24.099], [3.032, 9.031, 15.064], [7.333, 1.086, 21.632], [5.546, 1.538, 23.545], [10.328, 0.371, 17.499], [3.964, 8.959, 20.61], [0.164, 8.71, 20.463], [2.042, 9.926, 19.401], [5.568, 1.558, 19.957], [3.789, 0.202, 23.378], [7.29, 0.202, 23.389], [5.545, 7.938, 23.964], [5.636, 9.685, 18.831], [3.704, 1.07, 21.601], [0.115, 5.731, 17.483], [3.534, 2.586, 15.7], [3.8, 9.124, 24.681], [7.309, 6.324, 20.494], [9.048, 1.534, 23.561], [0.123, 0.095, 19.608], [2.939, 2.807, 17.787], [5.06, 3.836, 15.517], [3.808, 5.496, 22.361], [3.838, 3.625, 21.336], [2.047, 1.538, 23.543], [9.056, 1.455, 19.925], [2.037, 7.031, 22.164], [6.836, 6.804, 16.796], [2.401, 1.999, 19.634], [4.428, 4.203, 17.459], [8.436, 7.265, 18.0], [2.112, 2.573, 21.689], [5.559, 4.51, 22.858], [1.31, 1.049, 15.238], [0.287, 0.2, 23.388], [5.539, 7.03, 22.158], [3.798, 6.683, 24.102], [7.297, 8.934, 20.634], [0.294, 9.12, 24.689], [0.956, 2.878, 17.417], [7.305, 0.353, 19.731], [7.288, 9.123, 24.689], [2.353, 6.24, 16.229], [2.058, 4.508, 22.859], [0.299, 6.679, 24.108], [5.622, 6.772, 18.519], [7.313, 5.494, 22.361], [0.318, 3.565, 21.104], [3.315, 0.776, 12.947], [2.075, 7.338, 18.4], [5.547, 9.603, 22.829], [3.197, 0.475, 14.844], [0.456, 0.991, 21.512], [0.269, 4.479, 18.966], [8.873, 7.614, 20.047], [5.557, 2.608, 21.776], [2.044, 7.933, 23.969], [3.754, 6.403, 20.279], [7.363, 6.634, 14.794], [8.947, 3.799, 18.645], [9.051, 7.027, 22.163], [9.042, 9.597, 22.843], [2.148, 8.045, 20.321], [5.645, 9.258, 11.34], [3.478, 7.15, 14.739], [5.175, 0.319, 15.201], [6.286, 6.209, 13.272], [9.629, 2.446, 10.696], [9.202, 10.022, 14.996], [4.788, 6.898, 16.299], [9.649, 9.879, 13.335], [0.283, 8.142, 16.536], [7.313, 3.561, 21.34], [3.856, 0.355, 19.668], [4.83, 7.537, 12.989], [4.723, 5.3, 14.21], [7.175, 1.247, 17.682], [0.044, 6.042, 20.314], [6.531, 2.737, 14.727], [7.081, 8.906, 16.56], [0.194, 1.676, 16.345], [7.967, 3.064, 17.142], [2.338, 4.574, 18.76], [3.952, 0.922, 17.703], [2.976, 8.83, 11.799], [3.542, 2.218, 11.728], [5.747, 10.425, 16.957]]}, "structure_after_r2SCAN": {"cell_angstrom": [10.5, 10.5, 30.0], "elements": "Si O Si O O O O Si Si Si O Si Si O O O O O Si O O O Si Si O O Si O O Si Si O Si O O O O O Si O O Si O O O O O Si Si O O O O Si Si O O O O O O Si Si O O O O Si O Si O O O Hf Hf O Hf Hf O Hf Hf O O O O O O O O O Hf Hf Hf O O O O O O O Hf Hf Hf Hf O O O O Hf O O O Hf O O Hf O O O O O Hf O O O O O Hf O O O O Hf O Hf Hf Hf Hf O O O O O Hf O Sn O Sn O O O Ge O O Sn O O O O O O Ge Sn O O O Sn Sn", "tags": "111110010000110110011101010101100001001110000101001011000001110010111011222111211211211111222111121211121212111112122212112122121112111112111221111111111111111111111111", "positions_angstrom": [[7.716, 6.046, 10.092], [10.358, 0.782, 12.453], [1.687, 8.033, 12.241], [7.881, 3.28, 12.502], [7.331, 0.268, 10.163], [4.228, 0.771, 6.257], [3.615, 0.023, 8.612], [10.407, 6.614, 10.38], [8.544, 1.323, 6.373], [1.654, 8.799, 6.878], [7.317, 7.693, 6.355], [6.32, 3.353, 6.41], [4.481, 8.185, 11.405], [1.436, 3.735, 9.323], [10.498, 6.438, 8.799], [8.486, 4.624, 10.096], [8.867, 7.05, 10.641], [3.289, 8.769, 6.708], [4.272, 9.977, 7.227], [6.582, 6.007, 11.251], [5.184, 2.962, 12.852], [9.308, 2.312, 15.395], [1.027, 1.058, 6.089], [5.614, 3.088, 9.369], [3.034, 5.487, 8.274], [4.35, 2.283, 9.981], [7.544, 6.204, 6.997], [0.593, 8.804, 13.138], [8.376, 9.32, 8.238], [8.285, 3.249, 10.901], [1.635, 4.318, 10.836], [3.107, 3.1, 7.384], [0.102, 6.146, 7.219], [7.594, 2.522, 5.825], [7.888, 10.376, 5.958], [1.86, 3.122, 11.899], [9.104, 5.886, 6.69], [1.35, 9.315, 8.419], [6.683, 2.337, 13.142], [9.882, 10.464, 9.988], [0.374, 5.26, 11.174], [2.081, 4.222, 7.919], [1.308, 1.248, 7.694], [0.946, 4.78, 6.911], [2.177, 1.953, 5.31], [2.193, 6.762, 13.09], [8.712, 1.345, 8.018], [7.015, 10.105, 11.605], [7.343, 9.203, 6.958], [6.665, 4.953, 6.417], [6.873, 2.742, 10.309], [1.139, 9.95, 5.83], [6.746, 0.841, 12.603], [3.963, 5.669, 9.617], [8.544, 0.18, 9.142], [5.803, 9.532, 7.349], [6.145, 2.661, 7.888], [0.892, 7.412, 6.569], [7.179, 6.339, 8.576], [6.782, 4.486, 16.346], [3.073, 5.097, 10.85], [0.084, 1.099, 10.897], [2.012, 0.276, 8.806], [4.918, 3.121, 5.573], [0.933, 7.728, 10.847], [10.025, 1.533, 5.729], [1.633, 0.934, 10.278], [1.102, 6.698, 16.765], [5.229, 4.672, 9.38], [3.613, 2.255, 6.083], [4.399, 7.172, 10.097], [8.264, 9.295, 12.254], [2.031, 9.393, 22.495], [9.037, 7.722, 23.625], [0.298, 5.285, 22.017], [8.923, 9.377, 18.631], [9.007, 2.371, 21.401], [9.158, 8.999, 16.591], [9.046, 4.296, 22.522], [3.722, 5.822, 17.836], [5.656, 7.609, 19.944], [7.288, 6.477, 23.753], [3.093, 8.905, 14.948], [7.297, 0.903, 21.291], [5.535, 1.329, 23.199], [10.32, 0.202, 17.214], [3.961, 8.776, 20.277], [0.182, 8.524, 20.169], [2.048, 9.726, 19.046], [5.546, 1.384, 19.583], [3.778, -0.006, 23.032], [7.279, -0.007, 23.044], [5.534, 7.73, 23.618], [5.613, 9.51, 18.49], [3.702, 0.864, 21.249], [0.107, 5.515, 17.127], [3.514, 2.456, 15.379], [3.79, 8.916, 24.335], [7.315, 6.145, 20.172], [9.038, 1.326, 23.215], [0.142, -0.09, 19.301], [2.92, 2.641, 17.467], [5.045, 3.69, 15.215], [3.798, 5.288, 22.015], [3.826, 3.422, 20.995], [2.037, 1.33, 23.197], [9.056, 1.265, 19.613], [2.026, 6.823, 21.818], [6.852, 6.602, 16.599], [2.4, 1.789, 19.29], [4.402, 4.044, 17.125], [8.472, 7.075, 17.717], [2.1, 2.37, 21.353], [5.548, 4.302, 22.512], [1.332, 0.845, 14.979], [0.277, -0.008, 23.042], [5.528, 6.822, 21.813], [3.787, 6.475, 23.756], [7.283, 8.765, 20.305], [0.283, 8.912, 24.344], [0.948, 2.686, 17.1], [7.308, 0.182, 19.389], [7.277, 8.914, 24.344], [2.363, 6.042, 15.94], [2.047, 4.3, 22.514], [0.288, 6.471, 23.762], [5.621, 6.539, 18.268], [7.302, 5.286, 22.015], [0.304, 3.359, 20.747], [3.373, 0.642, 12.781], [2.039, 7.135, 18.095], [5.536, 9.394, 22.483], [3.243, 0.338, 14.698], [0.468, 0.796, 21.18], [0.213, 4.253, 18.603], [8.893, 7.421, 19.748], [5.548, 2.404, 21.433], [2.034, 7.725, 23.624], [3.716, 6.207, 19.962], [7.478, 6.545, 14.6], [8.924, 3.549, 18.19], [9.04, 6.818, 21.817], [9.031, 9.389, 22.498], [2.148, 7.861, 20.002], [5.699, 9.232, 11.237], [3.502, 7.042, 14.553], [5.26, 0.21, 14.87], [6.32, 6.178, 13.153], [9.663, 2.436, 10.638], [9.187, 9.97, 14.822], [4.8, 6.804, 16.084], [9.698, 9.828, 13.196], [0.284, 7.951, 16.22], [7.303, 3.37, 20.987], [3.856, 0.16, 19.295], [4.885, 7.526, 12.874], [4.734, 5.238, 13.989], [7.202, 1.058, 17.342], [-0.011, 5.826, 19.964], [6.698, 2.551, 14.761], [7.106, 8.72, 16.292], [0.178, 1.479, 16.038], [7.924, 2.87, 16.66], [2.306, 4.374, 18.442], [3.916, 0.716, 17.298], [3.023, 8.81, 11.665], [3.612, 2.222, 11.781], [5.792, 10.235, 16.618]]}, "run_times": ["melt and quench of 2 cells with the learned potential PET-MAD, 64 runs (168 atoms): 3,478 to 8,667 s each on 4 vCPUs (AMD EPYC).", "r²SCAN relaxation, 128 runs (168 atoms): 98 to 833 s each on 16 vCPUs (AMD EPYC, Intel Xeon).", "HSE06 single point, 4 runs (168 atoms): 520 to 907 s each on 16 vCPUs (AMD EPYC, Intel Xeon)."]}